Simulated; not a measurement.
{"formula": "KCN", "space_group": "R3m", "property": "Bader charges", "method": {"name": "r²SCAN, with Bader's analysis of the density", "program": "our DFT code", "known_error": "In our tests on over 100 crystals, our DFT code's and VASP's mean charges of an element differed by 0.01 e in the median, and by about 0.3 e at most, in perchlorates, where our DFT code's match a calculation with all the electrons."}, "notes": ["A Bader charge is not an oxidation state: in a salt it's usually smaller, and in an alloy it also counts how the atoms share the space.", "Our own script averages the atoms' charges, and gives any maximum of the density on a bond between two like atoms of a non-metal or metalloid to those atoms.", "The remaining notes are on the crystal's structure and ground state.", "The gap in r²SCAN is typically 20 to 30% too narrow, by our tests."], "structure": {"cell": {"a": 5.321, "c": 7.08}, "sites": [["K", "3a", 0, 0, 0], ["C", "3a", 0, 0, 0.4315], ["N", "3a", 0, 0, 0.5967]], "relaxed_in": "r²SCAN", "starting_structure": "a calculated one from the Materials Project"}, "values": {"mean_charges_e": {"K": 0.87, "C": 0.7, "N": -1.57}, "mean_basin_volumes_Å3": {"K": 20.9, "C": 15.9, "N": 21.1}}, "ground_state": {"method": "r²SCAN", "program": "our DFT code", "energy_above_hull_meV_per_atom": 150, "magnetic_order": "none"}, "notes_on_the_results": {"notes": ["The remaining notes are on the crystal's structure and ground state.", "The crystal's relaxation began in space group Cm with 3 atoms in the primitive cell, and ended within 0.03 Å of the higher symmetry of space group R3m.", "Another structure of this formula, one from the Materials Project in space group Cc, lies 27 meV per atom below the crystal."]}, "run_times": {"this_property": ["Our DFT code, r²SCAN single point with Bader charges (3 atoms, 700 k-points): 20 s on 4 vCPUs (Intel Xeon)."]}}